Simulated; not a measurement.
{"formula": "Ca3Cr2Si3O12", "space_group": "Ia-3d", "property": "relaxed structure and ground state", "method": {"name": "revPBE+D3", "program": "dft", "in_general": "The crystal is relaxed with density functional theory in a plane-wave PAW code, using revPBE+D3, with spin. That is revPBE, a GGA functional, with the D3(BJ) correction for dispersion forces. DFT starts from a learned potential's guess (PET-MAD or PET-OMat) where that lies near the starting structure, and from the starting structure too where the guess goes far. A few collinear magnetic orders are tried wherever a moment survives, and the relaxation keeps the starting symmetry unless such an order lowers it. All this is at 0 K, for perfectly ordered crystals, without zero-point energy, spin–orbit coupling or a Hubbard U."}, "values": {"volume_Å3_per_atom": 10.87, "density_g_per_cm3": 3.82, "formation_energy_eV_per_atom": -2.763, "band_gap_eV": 2.37, "least_direct_gap_eV": 2.38, "magnetic_order": "antiferromagnetic", "net_spin_moment_μB_per_formula_unit": 0.0, "largest_atomic_spin_moment_μB": 2.4}, "structure": {"cell": {"a": 12.025}, "sites": [["Ca", "24c", 0.125, 0, 0.25], ["Cr", "16a", 0, 0, 0], ["Si", "24d", 0.375, 0, 0.25], ["O", "96h", 0.0389, 0.0487, 0.6543]], "relaxed_in": "revPBE+D3", "starting_structure": "a measured one from the Crystallography Open Database", "before_relaxation": {"space_group": "Ia-3d", "cell": {"a": 11.997}, "sites": [["Ca", "24c", 0.125, 0, 0.25], ["Cr", "16a", 0, 0, 0], ["Si", "24d", 0.375, 0, 0.25], ["O", "96h", 0.0392, 0.0477, 0.6543]]}}, "measured": ["Measured at an unlisted temperature: a = 11.997 Å (Andrut and Wildner, Physics and Chemistry of Minerals, 2002; COD 9007149). The relaxed volume is 0.7% larger. In the measured cell, the relaxed fractional coordinates put every atom within 0.02 Å of its measured place."], "notes_on_the_results": {"notes": ["Relaxed Ca₃Cr₂Si₃O₁₂: space group Ia-3d, 80 atoms in the primitive cell, 10.87 Å³ per atom, 3.82 g/cm³", "Neighbours: Ca has 8 O (4 at 2.36 and 4 at 2.49 Å). Cr has 6 O at 2.00 Å [CrO₆ octahedron]. Si has 4 O at 1.66 Å [SiO₄ tetrahedron, angles 103 to 113°]. O has 1 Si at 1.66 Å, 1 Cr at 2.00 Å (Si–O–Cr 133°) and 2 Ca at 2.36 and 2.49 Å. The shortest Ca–Si distance is 3.01 Å, Ca–Cr 3.36 Å, Cr–Si 3.36 Å, Ca–Ca 3.68 Å and Si–Si 3.68 Å.", "Formation energy: −2.763 eV per atom, from fcc Ca (space group Fm-3m), antiferromagnetic bcc Cr (space group Im-3m), Si (space group Fd-3m) and O₂ molecules.", "Magnetism: antiferromagnetic, with no net moment. Spins are opposed in all of the Cr–Cr pairs at 5.21 Å and in none at 6.01 Å. The spins form alternating (100) layers, 3.0 Å apart. The moments within atomic spheres, whose radii are about 0.4 of each atom's shortest bond and so grow with it, are Cr ±2.40 μB.", "This is the lowest state found from 16 collinear starts. On the structure relaxed from parallel spins, rougher runs with fewer k-points give the states these energies in meV per Cr, by the share of Cr–Cr pairs that are opposed: this order (all at 5.21 Å and none at 6.01 Å), −2.8; 3/4 at 5.21 Å and 1/4 at 6.01 Å, −1.4; half at 5.21 Å and 1/3 at 6.01 Å, −0.5; 5/8 at 5.21 Å and half at 6.01 Å, −0.3; parallel, 0. With the full k-points, and relaxed only where that promised a gain, this state lies 2.8 meV per Cr below parallel spins. Relaxing this order promised next to no gain, so its structure is the one to which the parallel start relaxed. The list leaves out further states, from 0.0 up.", "Band gap (revPBE+D3): 2.37 eV, indirect, from H to a point near k = (0.5, 0, 0). At their nearest, the two edges' k-points lie 0.26 Å⁻¹ apart. The least direct gap is 2.38 eV, at H. Here k is in the reciprocal axes of the conventional cell."]}, "run_times": {"this_calculation": ["The learned potential PET-OMat, first guess at the structure, which DFT may not use (80 atoms): 15 s on 4 vCPUs (Intel Xeon).", "revPBE+D3 single point, 16 runs (spin-polarised): from 10 s (80 atoms, 2×2×2 k-mesh, light settings) to 36 s (80 atoms, 4×4×4 k-mesh) on 16 vCPUs (AMD EPYC), summing to 5.6 min.", "revPBE+D3 single point, 4 runs (80 atoms, 2×2×2 k-mesh, light settings): from 11 s to 49 s (spin-polarised) on 4 vCPUs (AMD EPYC), summing to 1.7 min.", "revPBE+D3 relaxation (80 atoms, 3×3×3 k-mesh, spin-polarised, 4 steps): 21 s on 16 vCPUs (AMD EPYC).", "revPBE+D3 single point with band energies, 2 runs (80 atoms, 4×4×4 k-mesh, spin-polarised): 50 s (bands at 8 k-points) and 55 s (bands at 12 k-points) on 16 vCPUs (AMD EPYC).", "s-dftd3, D3 dispersion energies at several volumes (80 atoms): 1 s on 4 vCPUs (Intel Xeon).", "Together these used 2.2 vCPU-hours."]}}